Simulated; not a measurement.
{"formula": "HfIrPtZn", "space_group": "F-43m", "property": "Bader charges", "method": {"name": "r²SCAN, with Bader's analysis of the density", "program": "our DFT code", "known_error": "In our tests on over 100 crystals, our DFT code's and VASP's mean charges of an element differed by 0.01 e in the median, and by about 0.3 e at most, in perchlorates, where our DFT code's match a calculation with all the electrons."}, "notes": ["A Bader charge is not an oxidation state: in a salt it's usually smaller, and in an alloy it also counts how the atoms share the space.", "Our own script averages the atoms' charges, and gives any maximum of the density on a bond between two like atoms of a non-metal or metalloid to those atoms.", "Electrons between the atoms, as in an electride, count as an atom's unless the density has a maximum there.", "The values leave out spin–orbit coupling."], "values": {"mean_charges_e": {"Hf": 1.89, "Ir": -1.25, "Pt": -1.15, "Zn": 0.51}, "mean_basin_volumes_Å3": {"Hf": 11.6, "Ir": 20.7, "Pt": 20.1, "Zn": 11.1}}, "structure": {"cell": {"a": 6.334}, "sites": [["Hf", "4a", 0, 0, 0], ["Ir", "4c", 0.25, 0.25, 0.25], ["Pt", "4d", 0.75, 0.75, 0.75], ["Zn", "4b", 0.5, 0.5, 0.5]], "relaxed_in": "r²SCAN", "starting_structure": "a calculated one from the Alexandria database"}, "ground_state": {"method": "r²SCAN", "program": "our DFT code", "energy_above_hull_meV_per_atom": 87, "magnetic_order": "none"}, "run_times": {"this_property": ["Our DFT code, r²SCAN single point with Bader charges (4 atoms, 15×15×15 k-mesh): 23 s on 4 vCPUs (Intel Xeon)."]}}